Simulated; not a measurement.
{"formula": "InGa3As4", "space_group": "P-43m", "property": "point defect", "of": {"defect": "As on Ga's site"}, "method": {"name": "r²SCAN+rVV10 supercell at one k-point, searched from several starting structures in PBEsol, corrected for its size, and set against HSE06's band edges", "program": "VASP 6.6.1, with our DFT code for the band edges and the permittivity, and pydefect 0.10.1 for the correction", "known_error": "This sort of defect wasn't checked systematically, but donors' levels deeper than 0.1 eV were 0.4 eV from measured ones on average, and anion vacancies' 0.6 eV; formation energies were 0.5 eV off for Schottky and Frenkel pairs, nearly all in halides, and a like calculation of neutral oxygen vacancies was 0.8 eV off."}, "notes": ["Charges from +2 to −2 were calculated, in a supercell of 48 atoms whose images lie 10.0 Å apart. There, at one mean-value k-point, away from Γ, VASP relaxed 13 defect structures with PBEsol, and then, with r²SCAN+rVV10, the best at each charge that the defect held. A relaxation stops, often at its first step in the second functional, once it is predicted to gain under 4 meV more in the first or 8 meV in the second, and that gain is counted. One that runs out of steps may have up to 50 meV left. The size correction (after Kumagai and Oba) uses a static permittivity of 14.3.", "Only the nearest neighbours are listed, so longer bonds may be left out."], "caution": "Some of these results are doubtful; see the notes after them.", "values": {"host_band_gap_eV": 1.0, "stable_charges": [2, 1, 0], "transition_levels": [{"charges": "+2/+1", "above_valence_band_eV": 0.29, "below_conduction_band_eV": 0.71}, {"charges": "+1/0", "above_valence_band_eV": 0.67, "below_conduction_band_eV": 0.33}], "formation_energy_with_fermi_level_at_valence_band_top_eV": {"+2": 0.63, "+1": 0.92, "0": 1.59, "-1": 3.17}, "formation_energy_with_fermi_level_in_mid_gap_eV": 1.42, "growth_for_these_energies": {"favours_the_defect": "most", "chemical_potentials_from_elements_at_0_K_eV": {"As": 0.0, "Ga": -0.88}, "in_equilibrium_with": ["the phases into which the crystal would decompose, in its place", "elemental As", "solid InAs from the Materials Project"]}, "opposite_growth": {"chemical_potentials_from_elements_at_0_K_eV": {"As": -0.72, "Ga": -0.16}, "in_equilibrium_with": ["the phases into which the crystal would decompose, in its place", "elemental In", "solid GaAs from the Materials Project"], "adds_to_formation_energy_eV": 1.44}, "unpaired_electrons": {"+2": 0, "+1": 1, "0": 0}, "capture_of_a_carrier": {"charge_before": 0, "captures": "hole", "zero_phonon_line_eV": 0.67, "relaxation_energy_eV": 0.1, "mean_phonon_energy_meV": null, "huang_rhys_factor": null, "classical_barrier_to_nonradiative_capture_eV": null, "emission_peak_if_radiative_eV": 0.57, "emission_width_at_300_K_eV": 0.17}}, "structure": {"cell": {"a": 5.757}, "sites": [["In", "1a", 0, 0, 0], ["Ga", "3c", 0, 0.5, 0.5], ["As", "4e", 0.2596, 0.2596, 0.2596]], "relaxed_in": "r²SCAN+rVV10", "starting_structure": "an ordered model of a disordered alloy, made by putting other elements into a structure from the Materials Project or the Crystallography Open Database and relaxing it with the learned potential PET-OMat"}, "ground_state": {"method": "r²SCAN+rVV10", "program": "our DFT code", "energy_above_hull_meV_per_atom": 20, "magnetic_order": "none"}, "notes_on_the_results": {"notes": ["Aligned by the mean electrostatic potential, HSE06's valence-band top lies 0.15 eV below r²SCAN+rVV10's, and its conduction-band bottom 0.24 eV above r²SCAN+rVV10's, whose gap is 0.61 eV with the supercell's settings. Unless it is said below, a deep level stays put while those edges move, so its depth changes by that edge's shift.", "At a charge of +2, it has 4 As at 2.48 Å, where Ga had 4 As at 2.46 Å. At a charge of +1, with one unpaired electron and 77% of the atoms' spin on five As, it has 4 As at 2.54 Å, where Ga had 4 As at 2.46 Å. At a charge of 0, it has 4 As at 2.59 to 2.61 Å, where Ga had 4 As at 2.46 Å.", "These energies put the crystal 20 meV per atom above its competing phases of other formulas, which is within the functional's error, so it is taken as level with them, which narrows the chemical potentials' range or fixes them.", "At a charge of 0 the defect can capture a hole from the valence-band top, which frees 0.67 eV. The atoms then move, by 1.9 amu^½ Å in mass-weighted distance, and give 0.10 eV to phonons, so the emission peaks at 0.57 eV. Of that relaxation, 0.02 eV is the correction for the cell's size, mostly for the ions' polarisation beyond it. The motion and its forces are only those within the cell. They relax too little within the cell for the phonons' energy to be told from noise, but by a classical estimate the band is 0.17 eV wide at half its height at 300 K. As it came, that energy is 23 meV, for a Huang–Rhys factor of 4.3, which is only for information. The two states' parabolas cross 0.80 eV up, which is the classical barrier to capture without light. Any error in HSE06's gap passes into these energies. With so little relaxation the barrier can't be told from noise either. In our tests in GaN, this method's emission peaks were 0.15 to 0.9 eV too low.", "That near the valence-band top, and at so high a charge, (+2/+1) may not lie in the gap at all, given the error of the correction for the cell's size.", "With the Fermi level at the valence-band top, the formation energy is 4.77 eV at a charge of −2. By these runs that charge is never stable, and in a larger cell the defect may not keep it.", "The remaining notes are on the crystal's structure and ground state.", "At its size, the gap in r²SCAN+rVV10 is typically 20 to 40% too narrow, by our tests, and can be under half the real one."]}, "run_times": {"this_property": ["Our DFT code, r²SCAN single point, 2 runs (8 atoms): 5 s (54 k-points) and 7 s (256 k-points) on 4 vCPUs (AMD EPYC).", "Our DFT code, r²SCAN single point with band energies, 3 runs (8 atoms): from 5 s (128 k-points, bands at 2 k-points) to 11 s (128 k-points, bands at 48 k-points) on 4 vCPUs (AMD EPYC), summing to 21 s.", "Our DFT code, HSE06 single point with band energies (8 atoms, 5×5×5 k-mesh, bands at 1 k-point): 36 s on 16 vCPUs (AMD EPYC).", "Our DFT code, r²SCAN DFPT Γ-point phonons, permittivity and Born charges with their ground state (8 atoms, 256 k-points, 256-point k-mesh for the density and further k-points of its own for the field's response): 33 s on 16 vCPUs (AMD EPYC).", "pydefect, finite-size charge corrections, 15 runs: 2 to 3 s each on 4 vCPUs, summing to 35 s.", "Its runs, timed or not, include those on the perfect crystal, and any on an element, but not those behind its hull of competing phases."]}}